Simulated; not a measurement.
{"formula": "SrCaLa14", "space_group": "P4/mmm", "property": "electric field gradients and quadrupole couplings", "method": {"name": "r²SCAN", "program": "dft", "known_error": "In our tests on 74 crystals, none a known magnet or with a U, 83 quadrupole couplings lay typically 10% from the measured ones, but small ones can be far off, and in four salts with nearly degenerate d orbitals Fe's Mössbauer splittings were mostly 1.6 to 3 times too large."}, "notes": ["The gradients are for atoms at rest. Vzz is the tensor's principal value of largest size. A coupling is the size of eQVzz/h, for the isotope's tabulated quadrupole moment Q (Stone, IAEA, INDC(NDS)-0833, 2021). A site's number counts its element's sites in the structure's order.", "The gradients are those of the magnetic state, whose order, uneven filling of the orbitals or slight distortion can give a site a gradient or an asymmetry that the structure's symmetry forbids. Where it makes a site's atoms differ, the largest is given. An NQR line leaves out the hyperfine field of that order, which would split it.", "The remaining notes are on the crystal's structure and ground state.", "r²SCAN can give a metal moments that are too large, or that the real one lacks, and can choose the wrong order."], "caution": "Some of these results are doubtful; see the notes after them.", "values": {"sites": {"Sr": {"Vzz_1e21_V_per_m2": -0.34, "asymmetry": 0.0, "isotope": "87Sr", "quadrupole_coupling_size_MHz": 2.49, "highest_NQR_line_MHz": 0.414}, "Ca": {"Vzz_1e21_V_per_m2": -0.02}, "La1": {"Vzz_1e21_V_per_m2": 0.66, "asymmetry": 0.0, "Vzz_axis": "along c", "isotope": "139La", "quadrupole_coupling_size_MHz": 3.27, "highest_NQR_line_MHz": 0.701}, "La2": {"Vzz_1e21_V_per_m2": 0.9, "asymmetry": 0.0, "Vzz_axis": "along c", "isotope": "139La", "quadrupole_coupling_size_MHz": 4.51, "highest_NQR_line_MHz": 0.966}, "La3": {"Vzz_1e21_V_per_m2": 4.59, "asymmetry": 0.04, "Vzz_axis": "along c", "isotope": "139La", "quadrupole_coupling_size_MHz": 22.9, "highest_NQR_line_MHz": 4.9}, "La4": {"Vzz_1e21_V_per_m2": -2.29, "asymmetry": 0.95, "Vzz_axis": "at right angles to c (towards a neighbouring Ca)", "isotope": "139La", "quadrupole_coupling_size_MHz": 11.4, "highest_NQR_line_MHz": 2.21}, "La5": {"Vzz_1e21_V_per_m2": -2.22, "asymmetry": 0.83, "Vzz_axis": "at 63° to its shortest bond (to La)", "isotope": "139La", "quadrupole_coupling_size_MHz": 11.0, "highest_NQR_line_MHz": 2.19}}}, "structure": {"cell": {"a": 7.629, "c": 10.99}, "sites": [["Sr", "1a", 0, 0, 0], ["Ca", "1c", 0.5, 0.5, 0], ["La", "1b", 0, 0, 0.5], ["La", "1d", 0.5, 0.5, 0.5], ["La", "2e", 0, 0.5, 0.5], ["La", "2f", 0, 0.5, 0], ["La", "8r", 0.2519, 0.2519, 0.2616]], "relaxed_in": "r²SCAN", "starting_structure": "a calculated one from the Alexandria database"}, "ground_state": {"method": "r²SCAN", "program": "dft", "energy_above_hull_meV_per_atom": 22, "magnetic_order": "antiferromagnetic"}, "notes_on_the_results": {"notes": ["At La1, a coarser mesh of k-points changes the gradient by 16%.", "At La2, a coarser mesh of k-points changes the gradient by 8%.", "At Sr and Ca, a coarser mesh of k-points may change the gradient by up to a quarter, or by 0.04 × 10²¹ V/m² where it is small.", "At Ca the asymmetry comes out as 0.00, and 43Ca's coupling and highest NQR line as 0.019 and 0.004 MHz. Only Vzz is given as a value, and it shows only that the gradient is near zero, since in a metal so small a one may be mostly the k-mesh's noise.", "Where the asymmetry is near 1, Vzz's sign and axis say little."]}, "run_times": {"this_property": ["r²SCAN single point with electric field gradients, 2 runs (32 atoms, spin-polarised): 2.9 min (50 k-points) and 4.1 min (100 k-points) on 16 vCPUs (Intel Xeon)."]}}